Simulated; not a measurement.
{"formula": "Sr2Rh2As2N", "space_group": "C2/m", "property": "relaxed structure and formation energy", "method": {"name": "r²SCAN", "program": "dft", "known_error": "On compounds other than oxides and halides in our tests, it missed measured formation enthalpies by 0.06 eV per atom and volumes by 1.6% on average. Its competing phases and elements may have used any of our builds. Put on one zero, their energies agreed within 0.13 meV per atom in nine of ten, but about one magnetic run in fifty ended in another state."}, "notes": ["A learned potential took the relaxation's first steps, and DFT finished it. No distortion of lower symmetry was looked for, except any that an order of spins or orbitals brings, so the crystal may be unstable against one.", "The hull is built from a list of measured and predicted phases of these elements, in the same method. Most of those were relaxed by a learned potential and then loosely by DFT, which in a few left the potential's cell as it was.", "In our tests the cohesive energies of 22 transition metals missed by 0.4 eV per atom on average, and a compound carries its elements' errors in proportion.", "The states at the Fermi level are averaged over about 0.1 eV.", "Our list of phases has no other structure of this formula, so none was compared."], "values": {"formation_energy_eV_per_atom": -0.805, "energy_above_hull_meV_per_atom": 81, "cohesive_energy_eV_per_atom": 4.38, "band_gap_eV": 0.0, "states_at_fermi_level_per_eV_per_atom": 0.71, "unenhanced_sommerfeld_coefficient_mJ_per_K2_per_mol_of_atoms": 1.66, "density_g_per_cm3": 6.49, "volume_Å3_per_atom": 19.91, "magnetic_order": "none", "list_of_orders": [{"order": "parallel spins", "energy_meV_per_magnetic_atom": -0.8}, {"order": "no moments", "energy_meV_per_magnetic_atom": 0}], "dimensions_of_bonding": 3, "is_polar": false, "nearest_neighbours_Å": {"Rh–N": 1.97, "Rh–As": 2.44, "Sr–N": 2.69}, "neighbours": {"Sr": "2 N at 2.69 Å (96° apart), 5 As (1 at 3.13, 2 at 3.27 and 2 at 3.39 Å) and 4 Rh (2 at 3.26 and 2 at 3.41 Å) [1 more As at 3.99 Å]", "Rh": "1 N at 1.97 Å, 3 As (2 at 2.44 and 1 at 2.46 Å) and 2 Rh at 2.96 Å [RhNAs₃ tetrahedron, angles 106 to 113°]", "As": "3 Rh (2 at 2.44 and 1 at 2.46 Å) and 5 Sr (1 at 3.13, 2 at 3.27 and 2 at 3.39 Å)", "N": "2 Rh at 1.97 Å (180° apart) and 4 Sr at 2.69 Å"}, "shortest_distances_of_other_pairs_Å": {"Sr–Sr": 3.61}, "lowest_mixture_of_other_formulas": [{"formula": "SrRhAs", "space_group": "P2_13", "share_of_atoms": 0.429, "formation_energy_eV_per_atom": -0.998, "structure_is_from": "OQMD"}, {"formula": "SrRh2As2", "space_group": "I4/mmm", "share_of_atoms": 0.357, "formation_energy_eV_per_atom": -0.89, "structure_is_from": "the Materials Project"}, {"formula": "SrN2", "space_group": "I4/mmm", "share_of_atoms": 0.214, "formation_energy_eV_per_atom": -0.654, "structure_is_from": "the Materials Project"}], "energy_above_that_mixture_meV_per_atom": 81}, "structure": {"cell": {"a": 11.742, "b": 3.982, "c": 7.182, "beta": 123.9}, "sites": [["Sr", "4i", 0.4436, 0, 0.7088], ["Rh", "4i", 0.1882, 0, 0.0707], ["As", "4i", 0.182, 0, 0.7232], ["N", "2a", 0, 0, 0]], "relaxed_in": "r²SCAN", "before_relaxation": {"source": "a calculated one from the Alexandria database", "space_group": "C2/m", "cell": {"a": 11.816, "b": 4.026, "c": 7.257, "beta": 124.33}, "sites": [["Sr", "4i", 0.4424, 0, 0.7085], ["Rh", "4i", 0.188, 0, 0.0714], ["As", "4i", 0.1786, 0, 0.7196], ["N", "2a", 0, 0, 0]]}}, "notes_on_the_results": {"notes": ["Through its 5 As and 2 N, Sr shares faces with 3 Sr, edges with 5 Sr and 6 Rh, and corners with 6 Sr and 7 Rh. Through its 3 As and 1 N, Rh shares edges with 6 Sr and 2 Rh, and corners with 7 Sr and 3 Rh (Rh–N/As–Rh 109 to 180°).", "The formation energy is relative to fcc Sr (ferromagnetic in r²SCAN, unlike the real metal; the moments lower that metal by about 8 meV per Sr atom), fcc Rh, black As (not its usual form) and N₂ molecules.", "This is the lowest state found from seven collinear starts. The list's distances and energies, per Rh, are from rougher runs with fewer k-points, on the structure relaxed from parallel spins. With the two compared states relaxed and with the full k-points, none of them keeps its moments."]}, "run_times": {"relaxation_and_ground_state": ["The learned potential PET-MAD, first guess at the structure, which DFT may not use (7 atoms): 11 s on 4 vCPUs (AMD EPYC).", "r²SCAN single point, 7 runs (7 atoms): from 10 s (240 k-points, light settings) to 29 s (240 k-points, spin-polarised, light settings) on 4 vCPUs (AMD EPYC), summing to 1.9 min.", "r²SCAN single point, 7 runs: from 10 s (7 atoms, 675 k-points) to 23 s (7 atoms, 675 k-points, spin-polarised) on 16 vCPUs (AMD EPYC), summing to 99 s.", "r²SCAN relaxation (7 atoms, 288 k-points, 7 steps): 10 s on 16 vCPUs (AMD EPYC).", "r²SCAN single point with band energies (7 atoms, 320 k-points, bands at 482 k-points): 12 s on 16 vCPUs (AMD EPYC).", "Together these used 41 vCPU-minutes."]}}